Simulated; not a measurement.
{"material": "amorphous SiO₂/largely crystalline HfO₂ with an oxide layer of La, at 10.9×10¹⁴ cations/cm²", "family": "thinner and thicker dipole layers between amorphous silica and largely crystalline hafnia", "design": {"dopant": "La", "codopant": null, "share": 50, "cations": 12}, "added_cations_1e14_per_cm2": {"La": 10.88}, "method": "Learned potentials made this structure. NEP89 quenched the two films, and PET-MAD relaxed them, and then, with every mass set to 25 u, melted the middle of the stack at 5000 K, held it at 3200 K for 4.5 ps, cooled it to 1400 K in 9 ps and then to 100 K, and relaxed it. r²SCAN at 500 eV (PAW, Γ point, dipole correction) then relaxed it for up to 12 steps, towards 0.12 eV/Å. Atoms tagged 0 stayed where the potentials put them, and those tagged 2 moved as one body. The undoped stacks' and crystalline oxides' values were calculated beforehand in the DFT code, with the same PAW files. A threshold shift is the vacuum step of a blank, which is the same stack with a layer of HfO₂, less this stack's. The blank's layer has as many cations as this one. What HSE06 adds to the blank is taken from a blank with eight. No cell was tested for whether bonds still join the silica to the hafnia.", "check_against_measurements": "At this dose the method failed its check. With La, Al and Y, mean shifts from the blank were 0.37 V off, where predicting no shift gives 0.29, though the three came out in the measured order. From the stack with no layer, which wasn't the check's zero, they were 0.20 V off. The measured values were interpolated or scaled from other doses, and the other elements and quantities are unchecked at this one. Measured with La alone, in other stacks: −55 mV for each 10¹⁴/cm² (Suarez-Segovia et al., IEEE Electron Device Letters), and −0.35 V from a cap of unknown dose (Sato et al., VLSI Symposium 2008).", "limits": "There is no silicon channel, gate metal or fixed charge, and the layer was put at the interface by hand. The potentials have no explicit long-range electrostatics. PET-MAD's energies favour large dipoles more than r²SCAN's do, so it probably exaggerates differences between layers. The slab's free faces can set its gap. The melt's height is fixed by an assumed volume for each oxide, which the added thickness mostly repeats.", "note": "This is one small glass. Its step scatters from glass to glass by 0.6 to 1.2 V, depending on the layer, so only the mean of many is a prediction. A state's shares are as the DFT code divides it among the atoms, and another division would give other shares.", "zero_of_the_shifts": "The blank only adds HfO₂ to HfO₂, which should shift nothing, yet its vacuum step lies 0.41 ± 0.05 V from that of the stack with no layer, for an unknown cause. So the zero of these shifts is unsure by about that much, and those from the blank were mostly more negative than the measured ones.", "threshold_shift_of_all_cells_V": {"mean": -0.911, "standard_error": 0.063, "cells": 128, "mean_from_the_stack_with_no_layer": -0.501}, "r2SCAN": {"vacuum_step_hafnia_less_silica_eV": -0.693, "slab_gap_eV": 4.18, "highest_filled_state_shares": {"O": 0.92, "Si": 0.0, "Hf": 0.01, "La": 0.07}, "lowest_empty_state_shares": {"O": 0.53, "Si": 0.04, "Hf": 0.04, "La": 0.39}, "threshold_shift_V": -1.162, "largest_force_left_eV_per_angstrom": 0.073, "dopants": {"La": {"effective_coordination_number": 5.67, "oxygen_bond_angstrom": 2.437, "share_of_its_oxygens_on_Si": 0.39, "share_of_its_oxygens_on_Hf": 0.51}}, "Si_O_Si_bridges": 42, "oxygens_on_one_Si": 12, "O_O_bonds": 0}, "structure_from_the_learned_potentials": {"cell_angstrom": [10.5, 10.5, 31.0], "elements": "O O Si O O Si O Si Si O O O Si O O O O O O O O O O Si O O O O O Si Si O Si Si O O O O Si O O O O Si Si O Si Si Si O O Si Si O Si O O O Si O O O Si O Si O O Si O O O Si O O Hf O O O Hf O Hf O O O O O O Hf O O Hf O O O O O Hf O Hf O Hf O Hf O Hf Hf O Hf Hf Hf O Hf O O Hf O O Hf O Hf O Hf O O O O O O O O Hf Hf O Hf O O O O Hf O Hf O O O O O O La O La La O O La O La La O O La O O La La O La O O O O La O O La", "tags": "101110010000011110111100011001100101111000100010100000101101001000011010121221211211122112111121122211222212222121212122112212211112111222211212111111111111111111111111111111", "positions_angstrom": [[6.382, 7.322, 11.15], [4.267, 9.809, 8.698], [2.814, 1.325, 11.661], [3.399, 6.649, 16.263], [1.869, 3.953, 9.285], [1.011, 0.326, 6.651], [6.202, 9.382, 6.778], [8.29, 0.308, 11.773], [4.406, 6.244, 7.12], [1.91, 1.123, 5.549], [3.037, 5.492, 7.51], [6.726, 3.792, 5.09], [10.164, 8.204, 6.538], [1.182, 6.654, 9.853], [10.442, 6.072, 14.144], [3.99, 2.001, 12.526], [8.521, 3.394, 11.625], [7.624, 4.59, 7.508], [2.113, 9.054, 10.037], [9.814, 0.632, 11.451], [3.344, 4.318, 11.5], [3.103, 0.964, 10.131], [8.337, 10.475, 7.768], [10.288, 6.881, 9.08], [7.386, 8.302, 8.817], [0.74, 4.792, 11.729], [7.968, 9.265, 11.327], [5.408, 3.419, 7.372], [9.9, 5.67, 8.074], [2.731, 9.084, 12.917], [4.846, 7.436, 11.811], [10.489, 1.35, 7.356], [3.357, 1.663, 6.076], [2.278, 7.573, 10.596], [8.288, 2.269, 6.436], [1.887, 7.816, 12.167], [3.8, 7.034, 10.575], [5.639, 3.952, 13.013], [7.651, 8.031, 10.371], [9.252, 4.658, 5.586], [2.946, 2.609, 7.357], [0.332, 9.541, 5.925], [4.248, 8.95, 12.258], [2.288, 4.052, 7.685], [7.985, 3.82, 6.118], [8.599, 2.178, 9.072], [7.757, 2.679, 10.381], [4.647, 9.438, 7.157], [2.807, 10.204, 9.187], [0.233, 6.815, 5.903], [1.908, 10.267, 7.875], [6.268, 4.406, 8.361], [8.918, 1.454, 7.675], [4.84, 5.424, 5.754], [4.164, 7.986, 16.924], [10.433, 8.205, 8.152], [2.198, 0.087, 12.527], [6.603, 3.732, 9.793], [7.622, 9.087, 7.432], [9.052, 7.059, 10.254], [4.16, 0.255, 6.304], [5.475, 5.844, 8.328], [1.844, 3.973, 10.918], [4.175, 7.852, 6.91], [10.364, 5.351, 6.541], [8.543, 8.26, 6.379], [1.026, 4.237, 6.684], [4.09, 3.651, 12.819], [4.631, 6.582, 13.137], [4.233, 2.712, 5.16], [7.174, 1.279, 11.004], [5.255, 3.833, 5.775], [3.351, 9.363, 16.839], [6.718, 0.744, 25.85], [7.135, 2.469, 21.753], [6.721, 4.243, 25.86], [1.467, 0.742, 25.85], [8.346, 2.642, 20.066], [2.762, 9.484, 25.481], [3.129, 6.006, 20.253], [7.021, 5.94, 21.789], [9.488, 2.492, 24.091], [8.161, 0.616, 21.666], [0.337, 4.297, 22.21], [9.562, 4.123, 18.151], [9.16, 7.744, 25.902], [6.766, 5.99, 23.898], [10.457, 2.284, 16.788], [5.682, 6.025, 20.253], [6.763, 9.493, 23.893], [1.735, 5.952, 21.802], [0.53, 2.79, 20.123], [2.836, 7.699, 22.063], [8.355, 6.051, 20.027], [6.767, 2.5, 23.896], [8.15, 7.754, 21.978], [4.282, 7.786, 20.637], [1.515, 5.988, 23.898], [2.765, 2.487, 25.484], [6.719, 7.745, 25.851], [7.026, 9.482, 21.776], [0.46, 5.996, 20.152], [8.014, 9.49, 25.476], [4.235, 9.486, 24.091], [0.101, 0.741, 24.376], [8.015, 2.49, 25.48], [5.812, 2.656, 20.235], [8.015, 5.99, 25.483], [2.764, 5.985, 25.486], [0.1, 7.74, 24.377], [3.908, 7.738, 25.908], [4.648, 0.742, 20.201], [3.913, 4.236, 25.91], [2.357, 8.717, 14.406], [5.349, 7.738, 24.38], [0.326, 7.691, 22.262], [4.237, 5.988, 24.097], [9.603, 4.252, 20.259], [1.467, 7.737, 25.853], [0.104, 4.241, 24.381], [8.423, 8.91, 19.554], [1.63, 9.37, 21.752], [9.159, 0.738, 25.901], [9.486, 9.492, 24.085], [0.776, 0.728, 22.122], [3.907, 0.732, 25.904], [1.517, 2.497, 23.897], [3.948, 4.027, 18.516], [2.878, 4.261, 21.99], [5.63, 0.73, 22.15], [4.329, 4.198, 20.535], [5.354, 4.24, 24.384], [8.148, 0.669, 13.361], [1.616, 2.61, 21.756], [3.29, 2.151, 20.719], [4.24, 2.49, 24.097], [1.513, 9.488, 23.894], [9.163, 4.239, 25.904], [5.349, 0.738, 24.378], [3.274, 9.742, 20.629], [9.621, 7.634, 20.545], [1.47, 4.24, 25.858], [0.524, 9.105, 20.122], [9.487, 5.99, 24.094], [8.696, 1.546, 17.545], [1.612, 2.425, 11.531], [4.317, 7.651, 18.539], [9.104, 5.538, 12.434], [4.86, 1.159, 18.303], [7.16, 2.678, 14.137], [9.68, 0.646, 19.621], [5.784, 9.339, 20.185], [7.156, 5.519, 17.13], [3.614, 2.402, 16.917], [5.687, 7.863, 16.365], [6.812, 7.398, 18.436], [5.641, 5.588, 15.169], [5.585, 7.729, 22.249], [9.379, 3.093, 15.136], [10.464, 1.78, 13.312], [3.304, 4.079, 14.179], [5.636, 4.278, 22.239], [2.15, 6.185, 14.14], [1.99, 5.632, 18.093], [0.485, 7.088, 16.995], [7.067, 3.094, 18.048], [1.49, 3.692, 16.815], [7.734, 5.211, 14.284], [0.7, 1.017, 15.304], [0.84, 0.822, 17.913], [9.348, 5.466, 16.146], [8.187, 4.276, 21.906], [5.76, 3.13, 15.994], [1.173, 9.432, 16.492]]}, "structure_after_r2SCAN": {"cell_angstrom": [10.5, 10.5, 31.0], "elements": "O O Si O O Si O Si Si O O O Si O O O O O O O O O O Si O O O O O Si Si O Si Si O O O O Si O O O O Si Si O Si Si Si O O Si Si O Si O O O Si O O O Si O Si O O Si O O O Si O O Hf O O O Hf O Hf O O O O O O Hf O O Hf O O O O O Hf O Hf O Hf O Hf O Hf Hf O Hf Hf Hf O Hf O O Hf O O Hf O Hf O Hf O O O O O O O O Hf Hf O Hf O O O O Hf O Hf O O O O O O La O La La O O La O La La O O La O O La La O La O O O O La O O La", "tags": "101110010000011110111100011001100101111000100010100000101101001000011010121221211211122112111121122211222212222121212122112212211112111222211212111111111111111111111111111111", "positions_angstrom": [[6.384, 7.183, 11.072], [4.267, 9.809, 8.698], [2.887, 1.278, 11.645], [3.532, 6.486, 16.11], [1.864, 3.927, 9.276], [1.011, 0.326, 6.651], [6.202, 9.382, 6.778], [8.301, 0.204, 11.675], [4.406, 6.244, 7.12], [1.91, 1.123, 5.549], [3.037, 5.492, 7.51], [6.726, 3.792, 5.09], [10.164, 8.204, 6.538], [1.181, 6.627, 9.824], [10.461, 6.049, 14.057], [4.09, 1.914, 12.49], [8.578, 3.299, 11.593], [7.624, 4.59, 7.508], [2.13, 9.015, 10.009], [9.812, 0.478, 11.269], [3.49, 4.191, 11.368], [3.117, 0.957, 10.101], [8.337, 10.475, 7.768], [10.288, 6.881, 9.08], [7.386, 8.302, 8.817], [0.927, 4.805, 11.76], [7.884, 9.173, 11.326], [5.408, 3.419, 7.372], [9.9, 5.67, 8.074], [2.822, 8.996, 12.869], [4.86, 7.316, 11.738], [10.489, 1.35, 7.356], [3.357, 1.663, 6.076], [2.291, 7.529, 10.555], [8.288, 2.269, 6.436], [1.922, 7.773, 12.125], [3.799, 6.962, 10.498], [5.782, 3.859, 12.845], [7.632, 7.952, 10.348], [9.252, 4.658, 5.586], [2.946, 2.609, 7.357], [0.332, 9.541, 5.925], [4.32, 8.85, 12.186], [2.288, 4.052, 7.685], [7.985, 3.82, 6.118], [8.599, 2.178, 9.072], [7.746, 2.637, 10.375], [4.647, 9.438, 7.157], [2.804, 10.187, 9.183], [0.233, 6.815, 5.903], [1.908, 10.267, 7.875], [6.268, 4.406, 8.361], [8.918, 1.454, 7.675], [4.84, 5.424, 5.754], [4.337, 7.789, 16.783], [10.433, 8.205, 8.152], [2.293, 0.01, 12.486], [6.61, 3.708, 9.783], [7.622, 9.087, 7.432], [9.052, 7.024, 10.229], [4.16, 0.255, 6.304], [5.475, 5.844, 8.328], [1.941, 3.92, 10.908], [4.175, 7.852, 6.91], [10.364, 5.351, 6.541], [8.543, 8.26, 6.379], [1.026, 4.237, 6.684], [4.229, 3.574, 12.71], [4.641, 6.447, 13.046], [4.233, 2.712, 5.16], [7.171, 1.224, 10.981], [5.255, 3.833, 5.775], [3.551, 9.184, 16.75], [6.986, 0.433, 25.624], [7.376, 2.167, 21.545], [6.989, 3.932, 25.633], [1.735, 0.43, 25.624], [8.573, 2.336, 19.867], [3.03, 9.173, 25.255], [3.358, 5.703, 20.051], [7.265, 5.632, 21.57], [9.756, 2.18, 23.864], [8.407, 0.312, 21.476], [0.581, 3.989, 21.992], [9.806, 3.782, 17.932], [9.427, 7.432, 25.676], [7.034, 5.679, 23.672], [10.627, 2.024, 16.651], [5.904, 5.722, 20.049], [7.031, 9.182, 23.666], [1.967, 5.64, 21.579], [0.772, 2.507, 19.906], [3.066, 7.392, 21.861], [8.586, 5.751, 19.81], [7.035, 2.189, 23.67], [8.407, 7.432, 21.785], [4.506, 7.488, 20.454], [1.783, 5.676, 23.672], [3.033, 2.176, 25.258], [6.987, 7.434, 25.625], [7.295, 9.16, 21.543], [0.689, 5.678, 19.929], [8.282, 9.179, 25.25], [4.503, 9.175, 23.864], [0.369, 0.43, 24.15], [8.283, 2.178, 25.254], [6.042, 2.366, 20.042], [8.283, 5.679, 25.257], [3.031, 5.674, 25.259], [0.368, 7.429, 24.151], [4.176, 7.426, 25.682], [4.904, 0.432, 20.008], [4.181, 3.925, 25.684], [2.496, 8.597, 14.355], [5.617, 7.427, 24.154], [0.566, 7.381, 22.029], [4.505, 5.677, 23.871], [9.824, 3.942, 20.048], [1.734, 7.426, 25.627], [0.372, 3.93, 24.154], [8.63, 8.638, 19.425], [1.867, 9.061, 21.519], [9.427, 0.427, 25.675], [9.754, 9.18, 23.858], [1.014, 0.416, 21.882], [4.175, 0.421, 25.677], [1.785, 2.186, 23.671], [4.147, 3.709, 18.327], [3.118, 3.947, 21.769], [5.885, 0.426, 21.924], [4.563, 3.905, 20.326], [5.622, 3.929, 24.158], [8.242, 0.506, 13.274], [1.863, 2.299, 21.527], [3.521, 1.823, 20.49], [4.508, 2.179, 23.87], [1.781, 9.177, 23.668], [9.431, 3.928, 25.678], [5.617, 0.427, 24.152], [3.516, 9.444, 20.437], [9.857, 7.325, 20.33], [1.738, 3.929, 25.632], [0.775, 8.782, 19.878], [9.755, 5.679, 23.868], [8.917, 1.185, 17.412], [1.682, 2.383, 11.55], [4.51, 7.38, 18.371], [9.185, 5.455, 12.37], [5.206, 0.877, 18.122], [7.272, 2.532, 13.969], [9.924, 0.363, 19.471], [6.015, 9.027, 19.978], [7.264, 5.217, 17.005], [3.747, 2.016, 16.78], [5.85, 7.646, 16.196], [6.991, 7.128, 18.263], [5.715, 5.377, 15.069], [5.844, 7.424, 22.032], [9.542, 2.875, 14.996], [10.538, 1.484, 13.228], [3.468, 4.027, 14.066], [5.886, 3.973, 22.023], [2.194, 6.056, 14.04], [2.201, 5.299, 17.9], [0.668, 6.787, 16.845], [7.194, 2.694, 17.85], [1.732, 3.365, 16.597], [7.842, 5.02, 14.18], [0.755, 0.673, 15.181], [1.132, 0.628, 17.755], [9.456, 5.216, 16.026], [8.435, 3.975, 21.698], [5.864, 2.821, 15.801], [1.332, 9.164, 16.437]]}, "run_times": ["melt and quench of 2 cells with the learned potential PET-MAD, 64 runs (174 atoms): 2,395 to 6,739 s each on 4 vCPUs (AMD EPYC, Intel Xeon).", "r²SCAN relaxation, 128 runs (174 atoms): 139 to 1,175 s each on 16 vCPUs (AMD EPYC, Intel Xeon).", "HSE06 single point, 4 runs (174 atoms): 492 to 1,382 s each on 16 vCPUs (AMD EPYC, Intel Xeon)."]}